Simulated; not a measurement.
{"formula": "ZnIn2S4", "space_group": "P-3m1", "property": "infrared spectrum", "method": {"name": "r²SCAN+rVV10, from the harmonic vibrations at Γ and the Born charges, with the response to a field in r²SCAN", "program": "dft", "known_error": "In our tests of r²SCAN on 200 measured infrared and Raman lines of 41 crystals, half of the frequencies were within 1.6% and nine in ten within 7%, soft ones worst, but no intensity was compared with a measurement."}, "notes": ["By symmetry, the optical modes are 7A1g + 7Eg, seen in Raman spectra alone; and 6A2u + 6Eu, seen in infrared spectra alone.", "Only a few kinds of bond are examined in naming a mode's motion, so it may also stretch others.", "The lines are at their harmonic, transverse frequencies. Stability away from Γ wasn't calculated. Intensities are areas, averaged over directions and for a mole of the formula as it's written. A relative one has the largest as 100, and is null where symmetry forbids the line. Brackets give the direction of the field that is absorbed. Only the main shares of the kinetic energy are given.", "The remaining notes are on the crystal's structure and ground state.", "A real form can lie above another if it is made at high pressure or temperature. DFT can also misrank two forms, as r²SCAN puts rutile above anatase, and hcp Co above bcc."], "caution": "Some of these results are doubtful; see the notes after them.", "structure": {"cell": {"a": 3.883, "c": 24.776}, "sites": [["Zn", "2d", "1/3", "2/3", 0.0421], ["In", "2c", 0, 0, 0.2316], ["In", "2d", "1/3", "2/3", 0.6068], ["S", "2d", "1/3", "2/3", 0.1835], ["S", "2d", "1/3", "2/3", 0.4388], ["S", "2d", "1/3", "2/3", 0.703], ["S", "2d", "1/3", "2/3", 0.9384]], "relaxed_in": "r²SCAN+rVV10", "starting_structure": "a measured one from the Crystallography Open Database"}, "values": {"infrared_active_lines": 12, "strongest_line_cm-1": 246, "its_intensity_km_per_mol": 677, "total_intensity_km_per_mol": 2086, "highest_polar_longitudinal_frequency_cm-1": 397, "lines": [{"frequency_cm-1": 17, "symmetry": "Eu (⊥ c)", "relative_intensity": 0, "raman_active": false, "kinetic_energy": "In 48%, Zn 27%, S 25%"}, {"frequency_cm-1": 17, "symmetry": "Eg", "relative_intensity": null, "raman_active": true, "kinetic_energy": "In 69%, S 31%"}, {"frequency_cm-1": 27, "symmetry": "Eu (⊥ c)", "relative_intensity": 0, "raman_active": false, "kinetic_energy": "In 46%, S 28%, Zn 25%"}, {"frequency_cm-1": 28, "symmetry": "Eg", "relative_intensity": null, "raman_active": true, "kinetic_energy": "In 80%, S 20%"}, {"frequency_cm-1": 32, "symmetry": "A1g", "relative_intensity": null, "raman_active": true, "kinetic_energy": "In 72%, S 28%"}, {"frequency_cm-1": 40, "symmetry": "A2u (∥ c)", "relative_intensity": 0, "raman_active": false, "kinetic_energy": "Zn 54%, S 29%, In 17%"}, {"frequency_cm-1": 77, "symmetry": "Eg", "relative_intensity": null, "raman_active": true, "kinetic_energy": "Zn 70%, S 30%"}, {"frequency_cm-1": 97, "symmetry": "A1g", "relative_intensity": null, "raman_active": true, "kinetic_energy": "Zn 100%"}, {"frequency_cm-1": 124, "symmetry": "A2u (∥ c)", "relative_intensity": 1, "raman_active": false, "kinetic_energy": "In 73%, S 27%"}, {"frequency_cm-1": 129, "symmetry": "A1g", "relative_intensity": null, "raman_active": true, "kinetic_energy": "In 75%, S 25%"}, {"frequency_cm-1": 132, "symmetry": "Eg", "relative_intensity": null, "raman_active": true, "kinetic_energy": "S 90%", "motion": "stretches In–S"}, {"frequency_cm-1": 132, "symmetry": "Eu (⊥ c)", "relative_intensity": 36, "raman_active": false, "kinetic_energy": "S 90%", "motion": "stretches In–S"}, {"frequency_cm-1": 215, "symmetry": "A2u (∥ c)", "relative_intensity": 35, "raman_active": false, "kinetic_energy": "S 70%, Zn 28%", "motion": "stretches Zn–S"}, {"frequency_cm-1": 229, "symmetry": "A1g", "relative_intensity": null, "raman_active": true, "kinetic_energy": "S 99%", "motion": "stretches Zn–S"}, {"frequency_cm-1": 246, "symmetry": "Eu (⊥ c)", "relative_intensity": 100, "raman_active": false, "kinetic_energy": "S 79%, In 21%", "motion": "stretches In–S"}, {"frequency_cm-1": 246, "symmetry": "Eg", "relative_intensity": null, "raman_active": true, "kinetic_energy": "S 79%, In 21%", "motion": "stretches In–S"}, {"frequency_cm-1": 259, "symmetry": "Eu (⊥ c)", "relative_intensity": 58, "raman_active": false, "kinetic_energy": "S 80%, In 20%", "motion": "stretches In–S"}, {"frequency_cm-1": 261, "symmetry": "Eg", "relative_intensity": null, "raman_active": true, "kinetic_energy": "S 81%, In 19%", "motion": "stretches In–S"}, {"frequency_cm-1": 271, "symmetry": "A2u (∥ c)", "relative_intensity": 2, "raman_active": false, "kinetic_energy": "S 80%, In 19%"}, {"frequency_cm-1": 279, "symmetry": "A1g", "relative_intensity": null, "raman_active": true, "kinetic_energy": "S 83%, In 17%", "motion": "stretches In–S"}, {"frequency_cm-1": 283, "symmetry": "A2u (∥ c)", "relative_intensity": 2, "raman_active": false, "kinetic_energy": "S 79%, In 20%", "motion": "stretches In–S"}, {"frequency_cm-1": 285, "symmetry": "A1g", "relative_intensity": null, "raman_active": true, "kinetic_energy": "S 80%, In 20%", "motion": "stretches In–S"}, {"frequency_cm-1": 315, "symmetry": "Eu (⊥ c)", "relative_intensity": 55, "raman_active": false, "kinetic_energy": "S 68%, Zn 32%", "motion": "stretches Zn–S"}, {"frequency_cm-1": 325, "symmetry": "Eg", "relative_intensity": null, "raman_active": true, "kinetic_energy": "S 70%, Zn 30%", "motion": "stretches Zn–S"}, {"frequency_cm-1": 388, "symmetry": "A2u (∥ c)", "relative_intensity": 18, "raman_active": false, "kinetic_energy": "S 85%", "motion": "stretches In–S"}, {"frequency_cm-1": 397, "symmetry": "A1g", "relative_intensity": null, "raman_active": true, "kinetic_energy": "S 84%, In 16%", "motion": "stretches In–S"}]}, "ground_state": {"method": "r²SCAN+rVV10", "program": "dft", "energy_above_hull_meV_per_atom": 83, "magnetic_order": "none"}, "notes_on_the_results": {"notes": ["The Born charges, as means over directions and each element's atoms, are 1.97 for Zn, 2.90 for In and −1.94 for S. A line's dipole needn't follow from the mean Born charges, since their principal values run from 1.86 to 3.85 for In and from −2.42 to −0.86 for S.", "The lowest vibration at Γ, at 17 cm⁻¹, is too near zero to tell whether the crystal would distort.", "The remaining notes are on the crystal's structure and ground state.", "The crystal's relaxation moved far from the starting structure.", "The crystal lies 83 meV per atom above another structure of this formula, one from the Materials Project in space group Fd-3m.", "At its size, the gap in r²SCAN+rVV10 is typically 20 to 40% too narrow, by our tests, and can be under half the real one."]}, "run_times": {"this_property": ["r²SCAN+rVV10 finite-difference Γ-point phonons with their ground state (14 atoms, 144 k-points): 94 s on 16 vCPUs (AMD EPYC).", "r²SCAN DFPT permittivity and Born charges with their ground state (14 atoms, 144 k-points, 441-point k-mesh for the density and further k-points of its own for the field's response): 2.5 min on 16 vCPUs (Intel Xeon).", "Together these used 64 vCPU-minutes."]}}